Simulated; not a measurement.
{"formula": "C4H14Al2N2O10P2", "space_group": "P2_1/c", "property": "phonon spectrum", "method": {"name": "harmonic phonons by finite displacements in r²SCAN+rVV10", "program": "The DFT code for the forces and phonopy 4.13 for the interpolation, with our own scripts for the force constants and sums", "known_error": "In our tests of r²SCAN on insulators without moments, the highest optical frequency at Γ, without any longitudinal shift, was typically 1.3% from the measured one (91 crystals) and the entropy at 298 K 1.2% (62), with nine in ten within about 6 and 4%, but one soft polar mode was 30% too low."}, "notes": ["The force constants are from frozen waves at 8 distinct wavevectors, on a superlattice that is at least 13 Å across.", "The LO–TO splitting is from Born charges and ε∞ found by perturbation theory with r²SCAN.", "The sums over the modes are given whether or not the crystal survives to each temperature, and leave out anharmonicity and thermal expansion.", "An instability between the calculated wavevectors could be missed, as could a weak one to a uniform strain.", "The Debye temperature is that of a Debye spectrum with the same mean frequency, and can lie far from the usual one, which rests on the sound waves.", "The dispersion's lines are in the reciprocal axes of the conventional cell, and run from Γ up to the wave that doubles the primitive cell. A point with * is interpolated, which is least sure for the lowest branches, and can make a real mode imaginary. At ζ = 0 the longitudinal modes have their shift for that direction. Only the lowest and the highest modes are listed, and … stands for the rest.", "Wavevectors q are in the reciprocal axes of the conventional cell.", "The remaining notes are on the crystal's structure and ground state.", "The gap in r²SCAN+rVV10 is typically 20 to 30% too narrow, by our tests."], "structure": {"cell": {"a": 8.64, "b": 6.878, "c": 9.423, "beta": 92.39}, "sites": [["N", "4e", 0.0132, 0.0484, 0.1474], ["H", "4e", 0.0044, 0.2487, 0.8999], ["H", "4e", 0.0555, 0.675, 0.3509], ["H", "4e", 0.0594, 0.0105, 0.2497], ["H", "4e", 0.1745, 0.1418, 0.8319], ["H", "4e", 0.2004, 0.2234, 0.0913], ["H", "4e", 0.2248, 0.5304, 0.562], ["H", "4e", 0.4431, 0.0936, 0.9042], ["Al", "4e", 0.463, 0.6416, 0.2224], ["C", "4e", 0.0799, 0.1213, 0.9034], ["C", "4e", 0.1431, 0.0905, 0.0536], ["P", "4e", 0.2929, 0.5989, 0.938], ["O", "4e", 0.1246, 0.606, 0.885], ["O", "4e", 0.3003, 0.5991, 0.1023], ["O", "4e", 0.3707, 0.0868, 0.3842], ["O", "4e", 0.3806, 0.7188, 0.3881], ["O", "4e", 0.4906, 0.0977, 0.8135]], "relaxed_in": "r²SCAN+rVV10", "starting_structure": "a measured one from the Crystallography Open Database"}, "values": {"has_imaginary_modes": false, "highest_frequency_cm-1": 3800, "optical_frequencies_at_gamma_cm-1": [76, 78, 84, 85, 97, 102, 103, 105, 113, 114, 119, 122, 123, 123, 131, 141, 144, 158, 161, 168, 173, 185, 197, 208, 211, 219, 219, 225, 239, 256, 264, 265, 285, 286, 288, 293, 295, 299, 313, 320, 326, 333, 338, 350, 364, 373, 379, 388, 389, 407, 409, 409, 414, 420, 429, 432, 434, 437, 456, 473, 474, 476, 488, 489, 518, 522, 524, 527, 538, 542, 548, 558, 563, 564, 565, 575, 586, 601, 610, 617, 619, 636, 642, 647, 654, 655, 662, 669, 672, 689, 694, 696, 702, 835, 836, 851, 855, 891, 892, 903, 906, 961, 979, 981, 982, 985, 993, 1001, 1006, 1011, 1015, 1023, 1023, 1031, 1032, 1034, 1040, 1047, 1060, 1060, 1069, 1073, 1084, 1087, 1100, 1102, 1103, 1105, 1105, 1114, 1126, 1127, 1128, 1137, 1155, 1183, 1184, 1243, 1252, 1267, 1270, 1330, 1334, 1341, 1352, 1355, 1355, 1367, 1369, 1401, 1405, 1426, 1436, 1478, 1482, 1482, 1484, 1494, 1494, 1495, 1497, 1506, 1506, 1507, 1516, 1536, 1545, 1555, 1557, 1626, 1629, 1631, 1632, 2671, 2676, 2714, 2765, 2845, 2853, 2857, 2859, 3053, 3053, 3054, 3054, 3063, 3064, 3065, 3065, 3111, 3111, 3112, 3112, 3133, 3133, 3133, 3134, 3794, 3794, 3797, 3800], "frequencies_at_zone_boundary_cm-1": {"q = (0, 0, 1/2)": [45, 45, 62, 62, 89, 89, 96, 96, 98, 98, 110, 110, 118, 118, 125, 125, 129, 129, 142, 142, 149, 149, 164, 164, 186, 186, 201, 201, 226, 226, 239, 239, 251, 251, 275, 275, 285, 285, 300, 300, 313, 313, 327, 327, 340, 340, 348, 348, 373, 373, 396, 396, 401, 401, 419, 419, 426, 426, 432, 432, 445, 445, 474, 474, 488, 488, 511, 511, 531, 531, 536, 536, 550, 550, 554, 554, 565, 565, 577, 577, 609, 609, 620, 620, 640, 640, 652, 652, 657, 657, 679, 679, 689, 689, 701, 701, 836, 836, 852, 852, 892, 892, 904, 904, 972, 972, 980, 980, 989, 989, 1007, 1007, 1013, 1013, 1022, 1022, 1033, 1033, 1041, 1041, 1055, 1055, 1072, 1072, 1086, 1086, 1093, 1093, 1103, 1103, 1111, 1111, 1121, 1121, 1129, 1129, 1148, 1148, 1184, 1184, 1247, 1247, 1270, 1270, 1331, 1331, 1346, 1346, 1357, 1357, 1367, 1367, 1403, 1403, 1431, 1431, 1479, 1479, 1482, 1482, 1494, 1494, 1497, 1497, 1506, 1506, 1513, 1513, 1537, 1537, 1558, 1558, 1627, 1627, 1632, 1632, 2674, 2674, 2763, 2763, 2851, 2851, 2858, 2858, 3053, 3053, 3054, 3054, 3064, 3064, 3065, 3065, 3112, 3112, 3112, 3112, 3133, 3133, 3134, 3134, 3794, 3794, 3799, 3799], "q = (1/2, 0, 0)": [51, 58, 58, 67, 74, 78, 84, 91, 94, 97, 112, 112, 113, 119, 124, 125, 129, 130, 140, 142, 156, 158, 165, 166, 183, 201, 208, 216, 217, 223, 230, 232, 257, 270, 274, 284, 285, 290, 292, 293, 297, 311, 314, 323, 326, 345, 362, 369, 374, 379, 392, 393, 399, 406, 416, 417, 420, 421, 430, 434, 442, 458, 471, 473, 475, 490, 491, 499, 517, 524, 541, 550, 551, 555, 560, 564, 564, 568, 568, 588, 591, 611, 623, 634, 634, 640, 654, 656, 658, 666, 671, 673, 690, 697, 702, 713, 835, 836, 851, 855, 891, 892, 903, 906, 960, 979, 982, 984, 985, 993, 1004, 1010, 1011, 1012, 1023, 1026, 1031, 1032, 1033, 1039, 1050, 1053, 1060, 1074, 1082, 1088, 1096, 1102, 1102, 1106, 1112, 1119, 1124, 1127, 1130, 1133, 1140, 1150, 1183, 1184, 1243, 1252, 1267, 1270, 1329, 1334, 1341, 1352, 1355, 1355, 1367, 1369, 1401, 1405, 1426, 1437, 1478, 1481, 1482, 1483, 1494, 1494, 1496, 1498, 1505, 1506, 1506, 1516, 1536, 1545, 1555, 1557, 1626, 1629, 1631, 1632, 2672, 2676, 2718, 2761, 2846, 2855, 2859, 2874, 3053, 3053, 3054, 3054, 3063, 3064, 3064, 3065, 3111, 3111, 3112, 3112, 3133, 3133, 3133, 3134, 3794, 3794, 3798, 3800], "q = (1/2, 0, 1/2)": [60, 60, 68, 68, 76, 76, 92, 92, 103, 103, 110, 110, 119, 119, 124, 124, 133, 133, 138, 138, 146, 146, 168, 168, 191, 191, 205, 205, 218, 218, 237, 237, 250, 250, 278, 278, 285, 285, 300, 300, 311, 311, 329, 329, 344, 344, 351, 351, 374, 374, 394, 394, 399, 399, 410, 410, 420, 420, 433, 433, 450, 450, 478, 478, 488, 488, 503, 503, 525, 525, 542, 542, 553, 553, 558, 558, 564, 564, 577, 577, 599, 599, 630, 630, 637, 637, 651, 651, 656, 656, 681, 681, 693, 693, 701, 701, 836, 836, 852, 852, 892, 892, 904, 904, 972, 972, 981, 981, 989, 989, 1007, 1007, 1012, 1012, 1022, 1022, 1032, 1032, 1043, 1043, 1048, 1048, 1068, 1068, 1086, 1086, 1100, 1100, 1104, 1104, 1109, 1109, 1126, 1126, 1131, 1131, 1143, 1143, 1184, 1184, 1247, 1247, 1270, 1270, 1331, 1331, 1346, 1346, 1357, 1357, 1368, 1368, 1403, 1403, 1432, 1432, 1478, 1478, 1482, 1482, 1494, 1494, 1498, 1498, 1505, 1505, 1513, 1513, 1538, 1538, 1558, 1558, 1627, 1627, 1632, 1632, 2674, 2674, 2747, 2747, 2854, 2854, 2860, 2860, 3053, 3053, 3054, 3054, 3064, 3064, 3065, 3065, 3112, 3112, 3112, 3112, 3133, 3133, 3134, 3134, 3794, 3794, 3799, 3799], "q = (1/2, 1/2, 0)": [60, 60, 83, 83, 87, 87, 96, 96, 107, 107, 112, 112, 115, 115, 123, 123, 133, 133, 158, 158, 162, 162, 172, 172, 199, 199, 218, 218, 222, 222, 236, 236, 262, 262, 273, 273, 276, 276, 285, 285, 296, 296, 309, 309, 344, 344, 351, 351, 375, 375, 400, 400, 414, 414, 422, 422, 428, 428, 453, 453, 466, 466, 473, 473, 488, 488, 494, 494, 503, 503, 523, 523, 531, 531, 550, 550, 562, 562, 572, 572, 611, 611, 628, 628, 643, 643, 653, 653, 662, 662, 681, 681, 689, 689, 696, 696, 836, 836, 852, 852, 892, 892, 904, 904, 972, 972, 999, 999, 1005, 1005, 1011, 1011, 1019, 1019, 1024, 1024, 1031, 1031, 1047, 1047, 1054, 1054, 1065, 1065, 1087, 1087, 1091, 1091, 1098, 1098, 1103, 1103, 1117, 1117, 1137, 1137, 1145, 1145, 1184, 1184, 1248, 1248, 1270, 1270, 1333, 1333, 1346, 1346, 1355, 1355, 1368, 1368, 1403, 1403, 1432, 1432, 1477, 1477, 1482, 1482, 1489, 1489, 1498, 1498, 1502, 1502, 1514, 1514, 1540, 1540, 1557, 1557, 1631, 1631, 1633, 1633, 2696, 2696, 2715, 2715, 2860, 2860, 2870, 2870, 3053, 3053, 3054, 3054, 3064, 3064, 3065, 3065, 3112, 3112, 3112, 3112, 3133, 3133, 3134, 3134, 3794, 3794, 3798, 3798], "q = (1/2, 1/2, 1/2)": [66, 66, 81, 81, 84, 84, 97, 97, 108, 108, 116, 116, 121, 121, 122, 122, 133, 133, 147, 147, 169, 169, 171, 171, 198, 198, 215, 215, 223, 223, 232, 232, 264, 264, 267, 267, 281, 281, 288, 288, 290, 290, 328, 328, 337, 337, 349, 349, 386, 386, 391, 391, 406, 406, 412, 412, 427, 427, 450, 450, 476, 476, 485, 485, 488, 488, 499, 499, 502, 502, 522, 522, 523, 523, 554, 554, 558, 558, 573, 573, 611, 611, 631, 631, 643, 643, 644, 644, 662, 662, 673, 673, 692, 692, 703, 703, 836, 836, 853, 853, 892, 892, 905, 905, 972, 972, 1001, 1001, 1006, 1006, 1010, 1010, 1020, 1020, 1020, 1020, 1031, 1031, 1040, 1040, 1064, 1064, 1064, 1064, 1087, 1087, 1091, 1091, 1091, 1091, 1103, 1103, 1127, 1127, 1134, 1134, 1143, 1143, 1184, 1184, 1248, 1248, 1270, 1270, 1332, 1332, 1348, 1348, 1354, 1354, 1368, 1368, 1403, 1403, 1432, 1432, 1477, 1477, 1482, 1482, 1492, 1492, 1497, 1497, 1502, 1502, 1515, 1515, 1538, 1538, 1558, 1558, 1630, 1630, 1634, 1634, 2695, 2695, 2716, 2716, 2861, 2861, 2868, 2868, 3053, 3053, 3054, 3054, 3064, 3064, 3065, 3065, 3112, 3112, 3112, 3112, 3133, 3133, 3134, 3134, 3794, 3794, 3798, 3798], "q = (0, 1/2, 1/2)": [68, 68, 80, 80, 83, 83, 98, 98, 101, 101, 118, 118, 123, 123, 124, 124, 141, 141, 141, 141, 165, 165, 172, 172, 200, 200, 214, 214, 230, 230, 231, 231, 261, 261, 270, 270, 281, 281, 285, 285, 288, 288, 322, 322, 341, 341, 352, 352, 386, 386, 394, 394, 406, 406, 410, 410, 427, 427, 455, 455, 465, 465, 486, 486, 492, 492, 494, 494, 506, 506, 518, 518, 533, 533, 554, 554, 561, 561, 568, 568, 622, 622, 624, 624, 642, 642, 644, 644, 661, 661, 675, 675, 687, 687, 703, 703, 836, 836, 853, 853, 892, 892, 904, 904, 972, 972, 1002, 1002, 1003, 1003, 1011, 1011, 1017, 1017, 1027, 1027, 1033, 1033, 1046, 1046, 1052, 1052, 1072, 1072, 1082, 1082, 1083, 1083, 1100, 1100, 1102, 1102, 1129, 1129, 1132, 1132, 1144, 1144, 1184, 1184, 1248, 1248, 1269, 1269, 1332, 1332, 1348, 1348, 1354, 1354, 1368, 1368, 1402, 1402, 1431, 1431, 1480, 1480, 1482, 1482, 1492, 1492, 1495, 1495, 1503, 1503, 1515, 1515, 1538, 1538, 1557, 1557, 1630, 1630, 1634, 1634, 2696, 2696, 2717, 2717, 2865, 2865, 2867, 2867, 3053, 3053, 3054, 3054, 3064, 3064, 3065, 3065, 3112, 3112, 3112, 3112, 3133, 3133, 3134, 3134, 3794, 3794, 3798, 3798], "q = (0, 1/2, 0)": [74, 74, 76, 76, 85, 85, 97, 97, 105, 105, 110, 110, 121, 121, 123, 123, 133, 133, 147, 147, 157, 157, 183, 183, 198, 198, 220, 220, 228, 228, 235, 235, 265, 265, 269, 269, 278, 278, 285, 285, 293, 293, 303, 303, 344, 344, 361, 361, 375, 375, 397, 397, 411, 411, 418, 418, 425, 425, 462, 462, 468, 468, 480, 480, 488, 488, 494, 494, 506, 506, 521, 521, 526, 526, 551, 551, 559, 559, 573, 573, 619, 619, 624, 624, 642, 642, 653, 653, 661, 661, 681, 681, 686, 686, 696, 696, 836, 836, 852, 852, 892, 892, 904, 904, 972, 972, 999, 999, 1006, 1006, 1010, 1010, 1018, 1018, 1024, 1024, 1033, 1033, 1049, 1049, 1061, 1061, 1064, 1064, 1079, 1079, 1093, 1093, 1101, 1101, 1103, 1103, 1114, 1114, 1136, 1136, 1145, 1145, 1184, 1184, 1248, 1248, 1269, 1269, 1332, 1332, 1346, 1346, 1355, 1355, 1368, 1368, 1403, 1403, 1431, 1431, 1479, 1479, 1484, 1484, 1488, 1488, 1497, 1497, 1503, 1503, 1515, 1515, 1539, 1539, 1557, 1557, 1631, 1631, 1633, 1633, 2696, 2696, 2716, 2716, 2865, 2865, 2867, 2867, 3053, 3053, 3054, 3054, 3064, 3064, 3065, 3065, 3112, 3112, 3112, 3112, 3133, 3133, 3134, 3134, 3794, 3794, 3798, 3798]}, "dispersion_cm-1": {"(ζ, 0, 0)": {"ζ = 0": [0, 0, 0, 76, 77, 83, 90, 98, 101, 103, 105, 114, 119, 119, 122, 123, 123, "…", 3134, 3794, 3794, 3798, 3800], "ζ = 1/4*": [31, 34, 47, 67, 75, 86, 88, 89, 95, 109, 110, 113, 117, 119, 122, "…", 3134, 3794, 3794, 3798, 3800], "ζ = 1/2": [51, 58, 58, 67, 74, 78, 85, 91, 94, 97, 112, 112, 113, 119, 124, 125, "…", 3134, 3794, 3794, 3798, 3800]}, "(0, ζ, 0)": {"ζ = 0": [0, 0, 0, 76, 77, 83, 85, 97, 102, 103, 105, 113, 114, 119, 123, 123, 126, "…", 3134, 3794, 3794, 3797, 3800], "ζ = 1/4*": [37, 48, 66, 75, 85, 88, 94, 96, 101, 110, 113, 115, 117, 121, 122, "…", 3134, 3794, 3794, 3798, 3799], "ζ = 1/2": [74, 74, 76, 76, 85, 85, 97, 97, 105, 105, 110, 110, 121, 121, 123, 123, 133, 133, 147, 147, 157, 157, 183, 183, 198, 198, 220, 220, 228, 228, "…", 3112, 3112, 3133, 3133, 3134, 3134, 3794, 3794, 3798, 3798]}, "(0, 0, ζ)": {"ζ = 0": [0, 0, 0, 76, 77, 83, 85, 101, 103, 103, 105, 114, 117, 119, 122, 123, 123, "…", 3134, 3794, 3794, 3799, 3800], "ζ = 1/4*": [26, 31, 58, 67, 76, 85, 87, 97, 98, 105, 106, 113, 117, 120, 121, "…", 3134, 3794, 3794, 3799, 3799], "ζ = 1/2": [45, 45, 62, 62, 89, 89, 96, 96, 98, 98, 110, 110, 118, 118, 125, 125, 129, 129, 142, 142, 149, 149, 164, 164, 186, 186, 201, 201, 226, 226, "…", 3112, 3112, 3133, 3133, 3134, 3134, 3794, 3794, 3799, 3799]}}, "density_of_states": {"bin_width_cm-1": 200, "percent_of_modes": [13, 13, 14, 8, 6, 15, 6, 10, 2, 0, 0, 0, 0, 2, 2, 8, 0, 0, 2]}, "mean_frequency_cm-1": 1076, "mean_frequency_by_element_cm-1": {"N": 797, "H": 1734, "Al": 450, "C": 841, "P": 652, "O": 516}, "debye_temperature_of_the_mean_frequency_K": 2064, "widest_gap_cm-1": 1037, "branch_groups": [{"branches": 96, "range_cm-1": [0, 722], "kinetic_energy_percent": {"O": 50, "H": 13, "Al": 12, "C": 11}}, {"branches": 2, "range_cm-1": [835, 836], "kinetic_energy_percent": {"C": 51, "N": 24, "H": 24}}, {"branches": 2, "range_cm-1": [851, 855], "kinetic_energy_percent": {"H": 61, "C": 28, "N": 10}}, {"branches": 2, "range_cm-1": [891, 892], "kinetic_energy_percent": {"C": 39, "N": 31, "H": 29}}, {"branches": 2, "range_cm-1": [903, 907], "kinetic_energy_percent": {"C": 45, "H": 34, "N": 21}}, {"branches": 34, "range_cm-1": [960, 1156], "kinetic_energy_percent": {"O": 34, "H": 32, "C": 14, "P": 13}}, {"branches": 2, "range_cm-1": [1183, 1185], "kinetic_energy_percent": {"H": 96}}, {"branches": 2, "range_cm-1": [1243, 1252], "kinetic_energy_percent": {"H": 88}}, {"branches": 2, "range_cm-1": [1267, 1271], "kinetic_energy_percent": {"H": 55, "C": 31, "N": 13}}, {"branches": 2, "range_cm-1": [1329, 1334], "kinetic_energy_percent": {"H": 82, "C": 11}}, {"branches": 4, "range_cm-1": [1341, 1357], "kinetic_energy_percent": {"H": 78, "C": 14}}, {"branches": 2, "range_cm-1": [1367, 1369], "kinetic_energy_percent": {"H": 81, "C": 17}}, {"branches": 2, "range_cm-1": [1401, 1405], "kinetic_energy_percent": {"H": 71, "C": 26}}, {"branches": 2, "range_cm-1": [1426, 1437], "kinetic_energy_percent": {"H": 64, "C": 31}}, {"branches": 12, "range_cm-1": [1477, 1517], "kinetic_energy_percent": {"H": 91}}, {"branches": 2, "range_cm-1": [1536, 1545], "kinetic_energy_percent": {"H": 87}}, {"branches": 2, "range_cm-1": [1555, 1559], "kinetic_energy_percent": {"H": 82}}, {"branches": 4, "range_cm-1": [1626, 1634], "kinetic_energy_percent": {"H": 96}}, {"branches": 4, "range_cm-1": [2671, 2765], "kinetic_energy_percent": {"H": 91}}, {"branches": 4, "range_cm-1": [2845, 2881], "kinetic_energy_percent": {"H": 92}}, {"branches": 4, "range_cm-1": [3053, 3054], "kinetic_energy_percent": {"H": 95}}, {"branches": 4, "range_cm-1": [3063, 3065], "kinetic_energy_percent": {"H": 95}}, {"branches": 4, "range_cm-1": [3111, 3112], "kinetic_energy_percent": {"H": 90}}, {"branches": 4, "range_cm-1": [3133, 3134], "kinetic_energy_percent": {"H": 90}}, {"branches": 4, "range_cm-1": [3794, 3800], "kinetic_energy_percent": {"H": 94}}], "zero_point_energy_meV_per_atom": 200.1, "vibrational_free_energy_meV_per_atom": {"50 K": 200, "100 K": 199, "200 K": 195, "298 K": 187, "600 K": 143, "1000 K": 47}, "vibrational_entropy_J_per_K_mol_atoms": {"50 K": 0.7, "100 K": 2.3, "200 K": 5.9, "298 K": 9.3, "600 K": 18.4, "1000 K": 27.6}, "isochoric_heat_capacity_J_per_K_mol_atoms": {"50 K": 1.4, "100 K": 3.5, "200 K": 7.1, "298 K": 10.0, "600 K": 16.0, "1000 K": 19.8}, "isochoric_specific_heat_at_298_K_J_per_g_K": 0.931, "mean_on_site_force_constant_N_per_m": {"N": 875, "H": 238, "Al": 387, "C": 846, "P": 1045, "O": 388}, "rms_displacement_along_one_axis_at_298_K_Å": {"N": 0.118, "H": 0.181, "Al": 0.083, "C": 0.128, "P": 0.084, "O": 0.111}, "rms_displacement_along_one_axis_at_0_K_Å": {"N": 0.062, "H": 0.132, "Al": 0.045, "C": 0.068, "P": 0.042, "O": 0.061}, "rms_displacement_by_axis_at_298_K_Å": {"N": {"a": 0.137, "b": 0.113, "c": 0.103}, "H": {"a": 0.196, "b": 0.178, "c": 0.168}, "Al": {"a": 0.094, "b": 0.072, "c": 0.08}, "C": {"a": 0.137, "b": 0.127, "c": 0.119}, "P": {"a": 0.093, "b": 0.079, "c": 0.079}, "O": {"a": 0.124, "b": 0.101, "c": 0.105}}}, "ground_state": {"method": "r²SCAN+rVV10", "program": "dft", "energy_above_hull_meV_per_atom": 71, "magnetic_order": "none"}, "notes_on_the_results": {"notes": ["The optical frequencies at Γ are without the shift of the longitudinal modes, which takes none above the highest.", "The zone's boundary is listed only where a wave doubles the cell. The softest mode there has 43% of its kinetic energy on O, 17% on C, 14% on P and 11% on Al. H moves furthest."]}, "run_times": {"this_property": ["r²SCAN+rVV10 single point, 460 runs: from 9 s (68 atoms, 16 k-points) to 49 s (136 atoms, 8 k-points) on 16 vCPUs, summing to 2.9 h.", "r²SCAN DFPT permittivity and Born charges with their ground state (68 atoms, 16 k-points, further k-points of its own for the field's response): 25 s on 16 vCPUs (Intel Xeon).", "phonopy, phonon spectrum and thermal properties from given force constants (68 atoms): 72 s on 4 vCPUs (Intel Xeon).", "phonopy, phonon density of states from given force constants (68 atoms): 7 s on 4 vCPUs (Intel Xeon).", "phonopy, phonon dispersion from given force constants (68 atoms): 6 s on 4 vCPUs (Intel Xeon).", "Together these used 46 vCPU-hours."]}}